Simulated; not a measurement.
{"formula": "BiSc(BO3)2", "space_group": "R-3", "property": "point defect", "of": {"defect": "Bi vacancy"}, "method": {"name": "r²SCAN supercell at one k-point, searched from several starting structures in PBEsol, corrected for its size, and set against HSE06's band edges", "program": "VASP 6.6.1, with our DFT code for the band edges and the permittivity, and pydefect 0.10.1 for the correction", "known_error": "This sort of defect wasn't checked systematically, but donors' levels deeper than 0.1 eV were 0.4 eV from measured ones on average, and anion vacancies' 0.6 eV, and localised holes were up to 0.8 eV too deep; formation energies were 0.5 eV off for Schottky and Frenkel pairs, nearly all in halides, and a like calculation of neutral oxygen vacancies was 0.8 eV off."}, "notes": ["Charges from +1 to −3 were calculated, in a supercell of 80 atoms whose images lie 9.9 Å apart. There, at one mean-value k-point, away from Γ, VASP relaxed 27 defect structures with PBEsol, and then, with r²SCAN, the best at each charge that the defect held. A relaxation stops, often at its first step in the second functional, once it is predicted to gain under 4 meV more in the first or 8 meV in the second, and that gain is counted. One that runs out of steps may have up to 50 meV left. The size correction (after Kumagai and Oba) uses a static permittivity of 19 to 22 by axis.", "The remaining notes are on the crystal's structure and ground state.", "With spin–orbit coupling a gap in r²SCAN is usually too narrow, so it needn't be nearer the real one than the gap without."], "caution": "Some of these results are doubtful; see the notes after them.", "structure": {"cell": {"a": 4.949, "c": 16.133}, "sites": [["Bi", "3a", 0, 0, 0], ["Sc", "3b", 0, 0, 0.5], ["B", "6c", 0, 0, 0.2438], ["O", "18f", 0.0341, 0.2937, 0.2448]], "relaxed_in": "r²SCAN", "starting_structure": "a calculated one, made by putting other elements into a structure from the Materials Project or the Crystallography Open Database and relaxing it with the learned potential PET-OMat"}, "values": {"host_band_gap_eV": 5.13, "stable_charges": [1, -2, -3], "transition_levels": [{"charges": "+1/-2", "above_valence_band_eV": null, "below_conduction_band_eV": null}, {"charges": "-2/-3", "above_valence_band_eV": 1.31, "below_conduction_band_eV": 3.82, "kind": "hole localised at the defect"}], "formation_energy_with_fermi_level_at_valence_band_top_eV": {"+1": 6.33, "0": 7.22, "-1": 7.54, "-2": 7.58, "-3": 8.89}, "formation_energy_with_fermi_level_in_mid_gap_eV": 1.2, "growth_for_these_energies": {"favours_the_defect": "most", "chemical_potentials_from_elements_at_0_K_eV": {"Bi": -1.75}, "in_equilibrium_with": ["O₂ gas at 1000 K and 1 bar", "solid Bi₃B₅O₁₂ from the Materials Project", "solid ScBO₃ from the Materials Project"]}, "opposite_growth": {"chemical_potentials_from_elements_at_0_K_eV": {"Bi": 0.0}, "in_equilibrium_with": ["elemental Bi"], "adds_to_formation_energy_eV": 1.75}, "unpaired_electrons": {"+1": 0, "-2": 1, "-3": 0}, "capture_of_a_carrier": {"charge_before": -2, "captures": "electron", "zero_phonon_line_eV": 3.82, "relaxation_energy_eV": 1.4, "mean_phonon_energy_meV": 86, "huang_rhys_factor": 16.3, "classical_barrier_to_nonradiative_capture_eV": 1.05, "emission_peak_if_radiative_eV": 2.42, "emission_width_at_300_K_eV": 0.85}}, "ground_state": {"method": "r²SCAN", "program": "our DFT code", "energy_above_hull_meV_per_atom": 0, "magnetic_order": "none"}, "notes_on_the_results": {"notes": ["Aligned by the mean electrostatic potential, HSE06's valence-band top lies 0.59 eV below r²SCAN's, and its conduction-band bottom 0.35 eV above r²SCAN's, whose gap is 4.18 eV with the supercell's settings. These values leave out spin–orbit coupling, which narrows the ground state's gap by 0.79 eV. Unless it is said below, a deep level stays put while those edges move, so its depth changes by that edge's shift.", "The level (+1/−2) isn't settled, since if the localised hole comes out too deep, it comes out too near the valence band. The crossing (+1/−3) doesn't depend on that, and lies 0.64 eV above the valence-band top. At the level (−2/−3) the hole is localised on a single O (one with 1 B and 1 Sc neighbours). Its energy is taken from the orbital that it empties, in the distorted cell with that orbital filled, since r²SCAN would spread it out, and moves with the valence-band top from r²SCAN to HSE06.", "At a charge of −3, its 6 nearest O (at first 2.40 Å away) move about 0.15 Å outwards. At a charge of +1, one O atom nearby moves 2.3 Å, into the empty site, and then has 2 O at 1.43 to 1.54 Å. At a charge of −2 the defect has the localised hole. 71% of its orbital is on one O, with 16% on another O nearby. The first O's bond to B, of 1.33 Å, lengthens by 0.03 Å, and its bond to Sc, of 1.97 Å, lengthens by 0.24 Å.", "At a charge of −1 it or the atoms near it can rearrange, but the best such structure that was found misses being stable by 0.38 eV where it comes nearest: one O atom nearby moves 1.8 Å, and then has 1 O at 1.45 Å and 1 B at 1.54 Å, while one other O atom moves 1.5 Å towards the site.", "At a charge of −2 the defect can capture an electron from the conduction-band bottom, which frees 3.82 eV. The atoms then move, by 3.0 amu^½ Å in mass-weighted distance, and give 1.40 eV to phonons, so the emission peaks at 2.42 eV. Of that relaxation, 0.44 eV is the correction for the cell's size, mostly for the ions' polarisation beyond it. The motion and its forces are only those within the cell. By the forces that set off that motion, the phonons' mean energy is 86 meV, and so the Huang–Rhys factor is 16. That makes the band 0.82 eV wide at half its height in the cold, and 0.85 eV at 300 K. The two states' parabolas cross 1.0 eV up, which is the classical barrier to capture without light. Any error in HSE06's gap passes into these energies. Stiff modes rule the phonons' mean energy, so the Huang–Rhys factor is a lower bound. The electron is taken from its band's edge, though by this method it first traps itself in this crystal, by 0.74 eV, which would lower the zero-phonon line by as much. In our tests in GaN, this method's emission peaks were 0.15 to 0.9 eV too low.", "At a charge of +1 at least one starting structure didn't settle, or rearranged the whole cell, and is left out. At a charge of −1 or above, the vacancy's holes can bond the anions around it in many ways. So further starting structures brought those anions together, or moved one towards the empty site. The most promising new structures, if any, were also relaxed in r²SCAN, and count where it finds them clearly lower. A still lower one isn't ruled out.", "By this method a hole also traps itself in the perfect crystal, by 0.49 eV, so no more than the rest of its depth binds it to the defect.", "These numbers aren't settled, and are only for information. Counted from the valence-band top, the runs put the level (+1/−2) at 0.42 eV.", "O₂ is taken as no richer than at 1000 K and 1 bar, and all else is at 0 K. With the Fermi level less than 2.17 eV below the conduction-band bottom its energy is below zero, so it would form until it had pushed the Fermi level back.", "The size correction reaches 2.2 eV, so the energy at a charge of −3 is less sure. Only the nearest neighbours are listed, so longer bonds may be left out. In such a compound of Bi, HSE06's gap may be too wide as well as too narrow, and the levels' depths err with it. The edges' error also passes into the formation energies of charged states, and of those with a shallow or localised carrier.", "The remaining notes are on the crystal's structure and ground state.", "Without spin–orbit coupling, a wide gap in r²SCAN of an oxide of Bi is typically within about 10% of the measured edge of absorption."]}, "run_times": {"this_property": ["Our DFT code, r²SCAN single point (10 atoms, 98 k-points): 6 s on 4 vCPUs (AMD EPYC).", "Our DFT code, HSE06 single point with band energies (10 atoms, 4×4×4 k-mesh, bands at 2 k-points): 20 s on 16 vCPUs (AMD EPYC).", "Our DFT code, r²SCAN single point with band energies (10 atoms, 196 k-points, bands at 4 k-points): 7 s on 4 vCPUs (AMD EPYC).", "Our DFT code, r²SCAN DFPT Γ-point phonons, permittivity and Born charges with their ground state (10 atoms, 98 k-points, further k-points of its own for the field's response): 19 s on 16 vCPUs (AMD EPYC).", "pydefect, finite-size charge corrections, 34 runs: 2 to 4 s each on 4 vCPUs, summing to 85 s.", "Its runs, timed or not, include those on the perfect crystal, and any on an element, but not those behind its hull of competing phases."]}}